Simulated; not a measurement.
{"formula": "InGaO3", "space_group": "R-3", "property": "point defect", "of": {"defect": "O vacancy"}, "method": {"name": "DD-RSH-CAM supercell at one k-point, with the atoms held where r²SCAN left them after a search in PBEsol, and corrected for its size", "program": "VASP 6.6.1, with our DFT code for the band gap and the permittivities, and pydefect 0.10.1 for the correction", "known_error": "Seven anion vacancies' levels were 0.2 eV from measured ones on average."}, "notes": ["Charges from +2 to 0 were calculated, in a supercell of 80 atoms whose images lie 10.5 Å apart. There, at one mean-value k-point, away from Γ, VASP relaxed six defect structures with PBEsol, and then, with r²SCAN, the best at each charge that the defect held. A relaxation stops, often at its first step in the second functional, once it is predicted to gain under 4 meV more in the first or 8 meV in the second, and that gain is counted. One that runs out of steps may have up to 50 meV left. The size correction (after Kumagai and Oba) uses a static permittivity of 12.1 to 16.2 by axis.", "VASP then ran DD-RSH-CAM on four of the defect's structures and on the perfect cell, with the atoms held. Those are the states that were stable in r²SCAN or might become so, and the hybrid hasn't tested any other charge. The valence-band top is the perfect cell's highest level, moved by r²SCAN's step from its k-point to the true top, and the gap of 4.5 eV is DD-RSH-CAM's by our DFT code. DD-RSH-CAM's share of exact exchange falls from 100% at short range to 23% at long range, which is the inverse of the crystal's electronic permittivity, and is half way between at 0.3 Å.", "The remaining notes are on the crystal's structure and ground state.", "The gap of an oxide of Zn, Cd, In or tetravalent Sn in r²SCAN is often half the real one."], "caution": "Some of these results are doubtful; see the notes after them.", "structure": {"cell": {"a": 5.226, "c": 14.113}, "sites": [["In", "6c", 0, 0, 0.1382], ["Ga", "6c", 0, 0, 0.3504], ["O", "18f", 0.0223, 0.3797, 0.9216]], "relaxed_in": "r²SCAN", "starting_structure": "a calculated one from the Alexandria database"}, "values": {"host_band_gap_eV": 4.49, "stable_charges": [2, 1, 0], "further_charges_may_be_stable": true, "transition_levels": [{"charges": "+2/+1", "above_valence_band_eV": 3.6, "below_conduction_band_eV": 0.89}, {"charges": "+1/0", "above_valence_band_eV": 3.69, "below_conduction_band_eV": 0.79}]}, "ground_state": {"method": "r²SCAN", "program": "our DFT code", "energy_above_hull_meV_per_atom": 44, "magnetic_order": "none"}, "notes_on_the_results": {"notes": ["As the Fermi level rises through the gap, the defect's charge goes from +2 to +1, then 0. (+2/+1) lies 3.60 eV above the valence-band top and 0.89 eV below the conduction-band bottom. (+1/0) lies 3.69 eV above the valence-band top and 0.79 eV below the conduction-band bottom. No negative state was found to be stable in the gap.", "Counting from the valence-band top, the study from r²SCAN's energies, in HSE06's gap of 3.4 eV, has (+2/+1) at 2.45 eV; (+1/0) unsettled at 3.07 eV. That puts (+2/+1) 0.96 eV below HSE06's conduction-band bottom. That study's energy at a charge of +1 isn't plain r²SCAN's, whose self-interaction tends to spread a carrier. The trapped electron's energy is taken from its orbital, as calculated in the same structure without that carrier. Not all of that study's levels are settled.", "At a charge of +2, its 2 nearest Ga (at first 1.95 to 2.07 Å away) move about 0.25 Å outwards, and its 2 nearest In (at first 2.11 to 2.27 Å away) move about 0.2 Å outwards. At a charge of +1, with one unpaired electron and 32% of the atoms' spin on one In, its 2 nearest Ga (at first 1.95 to 2.07 Å away) move about 0.2 Å outwards, and its 2 nearest In (at first 2.11 to 2.27 Å away) move by under 0.05 Å on average. At a charge of 0, its 2 nearest Ga (at first 1.95 to 2.07 Å away) move about 0.1 Å outwards, and its 2 nearest In (at first 2.11 to 2.27 Å away) move by up to 0.4 Å inwards.", "With self-interaction taken out, the study in r²SCAN traps an electron 0.96 eV from the conduction-band bottom, at a charge of +1. Methods can differ by half an eV or more on such a carrier, even on one structure.", "No run was made at a negative charge, since the search stops where PBEsol shows no level of the defect's own for more electrons, so such a state isn't ruled out.", "The charge +1 is stable by only 0.04 eV, which is within this method's error, so it may not be stable at all. In our tests on nine oxides of Zn, Cd or main-group metals, DD-RSH-CAM's gap was always wider than the measured one, by 0.7 eV on average. So this gap may be too wide, and levels may lie nearer one edge or both than is given.", "The remaining notes are on the crystal's structure and ground state.", "The crystal lies 44 meV per atom above another structure of this formula, a measured one (COD 4031807) in space group P6_3/mmc."]}, "run_times": {"this_property": ["Our DFT code, r²SCAN DFPT permittivity and Born charges with their ground state (10 atoms, 5×5×5 k-mesh, further k-points of its own for the field's response): 16 s on 16 vCPUs (AMD EPYC).", "Our DFT code, RPA@r²SCAN dielectric matrix at one q-point with its ground state (10 atoms, 4 k-points, 999 empty bands, 150 eV screening cutoff): 11 s on 16 vCPUs (AMD EPYC).", "Our DFT code, DD-RSH-CAM single point (10 atoms, 98 k-points): 38 s on 16 vCPUs (AMD EPYC).", "Our DFT code, DD-RSH-CAM's screened stand-in single point with band energies (10 atoms, 98 k-points, bands at 3 k-points): 53 s on 16 vCPUs (AMD EPYC).", "Our DFT code, r²SCAN single point (10 atoms, 98 k-points): 7 s on 4 vCPUs (AMD EPYC).", "Our DFT code, HSE06 single point with band energies (10 atoms, 98 k-points, bands at 3 k-points): 50 s on 16 vCPUs (AMD EPYC).", "Our DFT code, r²SCAN single point with band energies (10 atoms, 196 k-points, bands at 4 k-points): 9 s on 4 vCPUs (AMD EPYC).", "Our DFT code, r²SCAN DFPT Γ-point phonons, permittivity and Born charges with their ground state (10 atoms, 5×5×5 k-mesh, further k-points of its own for the field's response): 31 s on 16 vCPUs (AMD EPYC).", "pydefect, finite-size charge corrections, 14 runs: 2 to 3 s each on 4 vCPUs, summing to 30 s.", "Its runs, timed or not, include those on the perfect crystal, and the semilocal search for the defect's structures."]}}